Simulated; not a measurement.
{"material": "amorphous SiO₂/largely crystalline HfO₂ with an oxide layer of 75% P and 25% Li", "family": "dipole layers between amorphous silica and largely crystalline hafnia", "design": {"dopant": "Li", "codopant": "P", "share": 75}, "added_cations_1e14_per_cm2": {"Li": 1.81, "P": 5.44}, "method": "Learned potentials made this structure. NEP89 quenched the two films, and PET-MAD relaxed them, and then, with every mass set to 25 u, melted the middle of the stack at 5000 K, held it at 3200 K for 4.5 ps, cooled it to 1400 K in 9 ps and then to 100 K, and relaxed it. r²SCAN at 500 eV (PAW, Γ point, dipole correction) then relaxed it for up to 12 steps, towards 0.12 eV/Å. Atoms tagged 0 stayed where the potentials put them, and those tagged 2 moved as one body. The undoped stacks' and crystalline oxides' values were calculated beforehand in the DFT code, with the same PAW files. A threshold shift is the vacuum step of a blank, which is the same stack with a layer of HfO₂, less this stack's. In trials with P alone, no chain of bonds joined the silica to the hafnia in 3 of 16 cells. The shift of such a cell is that of two separate faces with the oxide between them, and not of a bonded gate stack.", "check_against_measurements": "This method missed its check: for six elements, differences between mean shifts were 0.32 V off, where 0.25 was allowed and predicting no change gives 0.44. That supports a large change's direction, and not its size. The other quantities are unchecked. No measured shift was compared for Li. No measured shift was compared for P.", "limits": "There is no silicon channel, gate metal or fixed charge, and the layer was put at the interface by hand. The potentials have no explicit long-range electrostatics. PET-MAD's energies favour large dipoles more than r²SCAN's do, so it probably exaggerates differences between layers. The slab's free faces can set its gap. The melt's height is fixed by an assumed volume for each oxide, which the added thickness mostly repeats.", "note": "This is one small glass. Its step scatters from glass to glass by 0.6 to 1.2 V, depending on the layer, so only the mean of many is a prediction. A state's shares are as the DFT code divides it among the atoms, and another division would give other shares.", "zero_of_the_shifts": "The blank only adds HfO₂ to HfO₂, which should shift nothing, yet its vacuum step lies 0.26 ± 0.05 V from that of the stack with no layer, for an unknown cause. So the zero of these shifts is unsure by about that much, and those from the blank were mostly more negative than the measured ones.", "threshold_shift_of_all_cells_V": {"mean": -0.681, "standard_error": 0.123, "cells": 127, "mean_from_the_stack_with_no_layer": -0.417}, "r2SCAN": {"vacuum_step_hafnia_less_silica_eV": -0.092, "slab_gap_eV": 4.131, "highest_filled_state_shares": {"O": 0.94, "Si": 0.0, "Hf": 0.05, "Li": 0.0, "P": 0.0}, "lowest_empty_state_shares": {"O": 0.69, "Si": 0.27, "Hf": 0.01, "Li": 0.02, "P": 0.01}, "threshold_shift_V": -2.293, "largest_force_left_eV_per_angstrom": 0.107, "dopants": {"Li": {"effective_coordination_number": 2.52, "oxygen_bond_angstrom": 1.901, "share_of_its_oxygens_on_Si": 0.2, "share_of_its_oxygens_on_Hf": 0.4}, "P": {"effective_coordination_number": 3.91, "oxygen_bond_angstrom": 1.532, "share_of_its_oxygens_on_Si": 0.22, "share_of_its_oxygens_on_Hf": 0.61}}, "Si_O_Si_bridges": 44, "oxygens_on_one_Si": 8, "O_O_bonds": 0}, "structure_from_the_learned_potentials": {"cell_angstrom": [10.5, 10.5, 30.0], "elements": "O Si Si Si O O O Si O O O Si Si O Si O Si Si Si O Si O O Si O O O Si Si O O O O O Si O O Si O O Si O O O O Si O O Si O O O O Si O Si O O O Si Si O O Si O O O O O O O O Hf O O Hf O O O O Hf O O Hf Hf O Hf O O O Hf O Hf O O O O O Hf O Hf O O O Hf O O Hf O O Hf Hf O O Hf O O O O Hf Hf O O O O Hf O Hf O O Hf O O O Hf O O O Hf O Hf O O Hf O O O O Li O P O O P P O O P O O Li O O P P O O O", "tags": "111000111110010001101110010110011100010110000011001010110000011100100001212122111212211222111112212121112212111121222211221111222212112222221121111111111111111111111111", "positions_angstrom": [[2.515, 8.006, 12.828], [4.008, 4.291, 11.691], [6.357, 7.459, 9.381], [1.159, 3.825, 6.166], [6.919, 7.622, 6.181], [6.469, 1.469, 6.403], [10.166, 3.961, 10.088], [5.692, 3.294, 13.713], [9.73, 10.092, 12.932], [7.764, 10.423, 11.228], [3.653, 10.004, 11.405], [8.874, 3.632, 6.491], [10.361, 4.846, 8.666], [4.099, 9.79, 13.951], [3.841, 4.795, 5.969], [1.033, 4.197, 7.752], [7.846, 0.888, 7.08], [7.232, 1.023, 10.157], [4.612, 9.959, 10.138], [4.77, 3.497, 5.57], [2.88, 3.949, 14.276], [9.807, 1.277, 9.671], [1.766, 0.163, 13.211], [8.081, 8.376, 7.065], [1.217, 0.791, 8.402], [8.205, 5.613, 15.491], [1.856, 8.238, 7.583], [2.996, 9.604, 12.842], [0.334, 0.058, 9.476], [8.982, 2.022, 6.784], [10.392, 9.069, 9.035], [2.871, 3.528, 12.63], [5.442, 8.549, 10.122], [2.111, 3.087, 15.396], [2.26, 1.358, 7.3], [3.602, 4.779, 7.568], [3.718, 9.927, 8.793], [8.189, 9.798, 12.629], [2.317, 4.683, 5.377], [7.911, 2.448, 10.703], [9.574, 2.514, 10.66], [7.567, 8.204, 8.624], [1.594, 2.268, 6.151], [10.159, 4.002, 5.539], [4.715, 6.122, 5.648], [6.066, 3.047, 6.454], [2.346, 5.519, 14.136], [5.615, 0.771, 10.148], [0.318, 7.854, 8.059], [0.245, 6.421, 8.832], [0.961, 10.327, 10.922], [8.157, 9.908, 6.524], [10.369, 2.005, 12.028], [4.162, 3.597, 8.511], [5.445, 3.659, 12.163], [3.33, 6.707, 13.471], [7.372, 3.883, 5.929], [3.384, 2.216, 8.112], [7.768, 0.681, 8.666], [3.17, 9.232, 7.416], [5.41, 7.195, 6.658], [3.936, 4.011, 10.08], [4.298, 7.256, 14.61], [0.464, 0.471, 12.321], [5.585, 6.609, 8.173], [2.811, 0.039, 6.523], [3.951, 5.871, 12.135], [9.612, 7.793, 6.938], [8.996, 4.578, 7.814], [4.389, 8.449, 6.726], [5.712, 3.369, 8.025], [5.714, 10.425, 15.828], [4.233, 0.044, 24.194], [5.385, 8.412, 17.358], [5.705, 0.045, 22.809], [1.043, 0.072, 19.973], [2.94, 8.801, 24.566], [8.225, 7.043, 22.615], [7.036, 6.605, 10.657], [7.055, 1.816, 21.028], [0.588, 4.907, 18.962], [8.229, 3.544, 22.616], [7.568, 9.399, 18.414], [4.233, 3.544, 24.197], [6.817, 5.297, 23.101], [10.492, 7.824, 17.065], [2.62, 1.745, 17.16], [5.7, 7.045, 22.807], [0.134, 1.794, 24.617], [0.134, 8.795, 24.62], [4.074, 8.996, 15.782], [9.486, 6.318, 19.336], [6.015, 3.579, 20.411], [4.47, 2.2, 20.767], [4.366, 4.786, 20.306], [2.98, 0.045, 22.609], [5.381, 8.793, 24.622], [4.24, 8.601, 20.313], [9.485, 3.544, 24.198], [10.485, 5.197, 17.113], [1.567, 5.299, 23.095], [1.587, 1.787, 21.003], [9.69, 10.17, 20.264], [1.702, 5.257, 20.843], [1.57, 1.796, 23.094], [0.449, 7.048, 22.804], [5.836, 0.464, 19.171], [6.82, 1.794, 23.102], [2.987, 0.674, 19.094], [0.495, 1.27, 18.31], [4.321, 0.156, 20.376], [7.94, 6.95, 20.454], [5.705, 3.545, 22.81], [6.991, 5.332, 20.964], [1.569, 8.797, 23.093], [0.454, 0.046, 22.804], [0.132, 5.296, 24.62], [5.378, 5.296, 24.623], [9.437, 6.514, 11.53], [2.887, 3.437, 20.484], [9.483, 7.045, 24.197], [8.231, 0.038, 22.617], [7.162, 6.964, 18.482], [7.138, 8.754, 20.952], [6.552, 3.382, 18.568], [7.811, 0.084, 20.216], [2.978, 3.547, 22.613], [9.488, 0.042, 24.196], [8.191, 5.297, 24.571], [8.194, 1.797, 24.572], [9.002, 6.519, 17.211], [2.938, 5.301, 24.566], [7.358, 1.631, 15.778], [9.831, 3.33, 19.162], [6.818, 8.795, 23.1], [2.973, 7.054, 22.611], [0.452, 3.547, 22.805], [2.941, 1.798, 24.566], [4.23, 7.046, 24.195], [5.382, 1.794, 24.623], [2.871, 7.256, 20.508], [1.648, 8.74, 20.976], [8.191, 8.794, 24.573], [6.323, 1.698, 17.63], [7.803, 8.216, 12.475], [9.705, 2.625, 16.707], [7.17, 3.795, 14.174], [9.562, 4.513, 13.689], [0.144, 5.34, 12.411], [4.508, 3.918, 14.603], [6.541, 0.742, 14.862], [7.491, 5.881, 13.021], [2.9, 0.067, 16.308], [8.21, 4.943, 14.144], [9.714, 2.168, 18.121], [1.773, 6.831, 18.692], [2.086, 3.566, 18.623], [1.415, 7.989, 17.634], [2.458, 7.899, 16.548], [1.432, 9.259, 18.424], [0.21, 3.819, 15.741], [5.748, 1.657, 13.867], [7.358, 10.314, 13.926], [8.034, 6.809, 11.86], [6.875, 8.305, 17.625], [7.725, 8.002, 16.385], [4.493, 2.207, 17.187], [8.424, 1.372, 18.505]]}, "structure_after_r2SCAN": {"cell_angstrom": [10.5, 10.5, 30.0], "elements": "O Si Si Si O O O Si O O O Si Si O Si O Si Si Si O Si O O Si O O O Si Si O O O O O Si O O Si O O Si O O O O Si O O Si O O O O Si O Si O O O Si Si O O Si O O O O O O O O Hf O O Hf O O O O Hf O O Hf Hf O Hf O O O Hf O Hf O O O O O Hf O Hf O O O Hf O O Hf O O Hf Hf O O Hf O O O O Hf Hf O O O O Hf O Hf O O Hf O O O Hf O O O Hf O Hf O O Hf O O O O Li O P O O P P O O P O O Li O O P P O O O", "tags": "111000111110010001101110010110011100010110000011001010110000011100100001212122111212211222111112212121112212111121222211221111222212112222221121111111111111111111111111", "positions_angstrom": [[2.524, 8.081, 12.761], [4.036, 4.376, 11.613], [6.347, 7.472, 9.373], [1.159, 3.825, 6.166], [6.919, 7.622, 6.181], [6.469, 1.469, 6.403], [10.173, 3.968, 10.08], [5.75, 3.354, 13.561], [9.741, 10.079, 12.943], [7.85, 10.408, 11.149], [3.593, 10.087, 11.317], [8.874, 3.632, 6.491], [10.361, 4.846, 8.666], [4.202, 9.863, 13.774], [3.841, 4.795, 5.969], [1.033, 4.197, 7.752], [7.846, 0.888, 7.08], [7.253, 1.031, 10.153], [4.623, 9.985, 10.122], [4.77, 3.497, 5.57], [2.967, 4.047, 14.168], [9.818, 1.31, 9.65], [1.782, 0.214, 13.188], [8.081, 8.376, 7.065], [1.217, 0.791, 8.402], [8.201, 5.569, 15.385], [1.856, 8.238, 7.583], [3.006, 9.675, 12.77], [0.321, 0.067, 9.475], [8.982, 2.022, 6.784], [10.392, 9.069, 9.035], [2.92, 3.603, 12.544], [5.451, 8.574, 10.12], [2.185, 3.166, 15.242], [2.26, 1.358, 7.3], [3.602, 4.779, 7.568], [3.718, 9.927, 8.793], [8.218, 9.784, 12.565], [2.317, 4.683, 5.377], [7.915, 2.459, 10.696], [9.578, 2.528, 10.66], [7.567, 8.204, 8.624], [1.594, 2.268, 6.151], [10.159, 4.002, 5.539], [4.715, 6.122, 5.648], [6.066, 3.047, 6.454], [2.42, 5.608, 14.029], [5.638, 0.782, 10.154], [0.318, 7.854, 8.059], [0.245, 6.421, 8.832], [0.918, 10.326, 10.927], [8.157, 9.908, 6.524], [10.357, 2.008, 12.026], [4.162, 3.597, 8.511], [5.492, 3.759, 12.025], [3.391, 6.794, 13.353], [7.372, 3.883, 5.929], [3.384, 2.216, 8.112], [7.768, 0.681, 8.666], [3.17, 9.232, 7.416], [5.41, 7.195, 6.658], [3.901, 4.051, 10.032], [4.432, 7.333, 14.415], [0.454, 0.482, 12.33], [5.585, 6.609, 8.173], [2.811, 0.039, 6.523], [3.961, 5.963, 11.996], [9.612, 7.793, 6.938], [8.996, 4.578, 7.814], [4.389, 8.449, 6.726], [5.712, 3.369, 8.025], [5.749, 10.571, 15.701], [4.419, 0.193, 23.852], [5.514, 8.458, 17.088], [5.891, 0.194, 22.467], [1.163, 0.192, 19.692], [3.126, 8.951, 24.224], [8.412, 7.193, 22.273], [7.03, 6.594, 10.612], [7.227, 1.976, 20.69], [0.746, 5.027, 18.642], [8.415, 3.694, 22.274], [7.686, 9.56, 18.036], [4.419, 3.694, 23.855], [7.003, 5.447, 22.759], [10.576, 7.958, 16.764], [2.723, 1.822, 16.935], [5.886, 7.195, 22.465], [0.32, 1.944, 24.275], [0.32, 8.945, 24.278], [4.172, 9.077, 15.604], [9.638, 6.418, 19.029], [6.181, 3.738, 20.087], [4.634, 2.349, 20.433], [4.522, 4.937, 19.953], [3.166, 0.195, 22.267], [5.567, 8.943, 24.28], [4.404, 8.725, 20.017], [9.671, 3.694, 23.856], [10.627, 5.335, 16.797], [1.753, 5.448, 22.753], [1.743, 1.934, 20.671], [9.819, 10.218, 19.898], [1.86, 5.394, 20.509], [1.756, 1.946, 22.752], [0.635, 7.197, 22.462], [5.97, 0.568, 18.92], [7.006, 1.944, 22.76], [3.12, 0.762, 18.823], [0.619, 1.405, 18.023], [4.447, 0.286, 20.128], [8.117, 7.101, 20.156], [5.891, 3.695, 22.468], [7.154, 5.49, 20.626], [1.755, 8.946, 22.751], [0.64, 0.196, 22.462], [0.318, 5.446, 24.278], [5.564, 5.445, 24.281], [9.455, 6.546, 11.42], [3.059, 3.578, 20.157], [9.669, 7.195, 23.855], [8.417, 0.188, 22.275], [7.327, 7.116, 18.204], [7.294, 8.892, 20.619], [6.689, 3.516, 18.242], [7.958, 0.225, 19.901], [3.164, 3.696, 22.271], [9.674, 0.192, 23.854], [8.378, 5.447, 24.229], [8.38, 1.946, 24.23], [9.122, 6.623, 16.955], [3.124, 5.45, 24.224], [7.464, 1.697, 15.526], [9.958, 3.474, 18.83], [7.005, 8.945, 22.758], [3.16, 7.204, 22.269], [0.639, 3.697, 22.463], [3.128, 1.947, 24.224], [4.416, 7.196, 23.853], [5.568, 1.944, 24.281], [3.046, 7.382, 20.174], [1.822, 8.881, 20.64], [8.378, 8.944, 24.231], [6.429, 1.798, 17.384], [7.827, 8.214, 12.394], [9.81, 2.726, 16.39], [7.262, 3.766, 13.978], [9.636, 4.579, 13.569], [0.226, 5.521, 12.389], [4.6, 4.021, 14.464], [6.572, 0.82, 14.686], [7.53, 5.888, 12.934], [3.005, 0.154, 16.062], [8.264, 4.939, 14.032], [9.838, 2.297, 17.811], [1.882, 6.985, 18.385], [2.225, 3.688, 18.307], [1.496, 8.127, 17.332], [2.519, 8.005, 16.226], [1.528, 9.407, 18.097], [0.299, 3.934, 15.467], [5.767, 1.718, 13.686], [7.295, 10.31, 13.772], [8.055, 6.814, 11.784], [7.016, 8.418, 17.312], [7.839, 8.082, 16.062], [4.595, 2.307, 16.958], [8.56, 1.504, 18.219]]}, "run_times": ["melt and quench of 2 cells with the learned potential PET-MAD, 64 runs (168 atoms): 2,181 to 4,657 s each on 4 vCPUs (AMD EPYC, Intel Xeon).", "r²SCAN relaxation, 128 runs (168 atoms): 106 to 568 s each on 16 vCPUs (AMD EPYC, Intel Xeon).", "HSE06 single point, 4 runs (168 atoms): 390 to 736 s each on 16 vCPUs (AMD EPYC, Intel Xeon)."]}